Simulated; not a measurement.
{"formula": "SrAu5Zn2", "space_group": "Immm", "property": "Mössbauer parameters", "of": {"nucleus": "197Au"}, "method": {"name": "r²SCAN", "program": "dft", "known_error": "Those of linear gold(I) were 11 to 38% too small, and those of square-planar gold(III) up to 1.9 mm/s off, most of all where the measured one is near zero."}, "notes": ["Spin–orbit coupling is left out, which can move the gradients at and beside Au. In our tests it moved some heavy elements' by next to nothing, and Bi's in Bi₂Se₃ by over half.", "The line was fitted to shifts from −1.47 to +2.45 mm/s, so one outside that range may be further off."], "values": {"sites": {"Au1": {"isomer_shift_mm_per_s": null, "quadrupole_splitting_mm_per_s": 0.74, "Vzz_1e21_V_per_m2": 6.54, "asymmetry": 0.61, "Vzz_axis": "along b"}, "Au2": {"isomer_shift_mm_per_s": null, "quadrupole_splitting_mm_per_s": -1.12, "Vzz_1e21_V_per_m2": -10.5, "asymmetry": 0.09, "Vzz_axis": "towards a neighbouring Zn"}}}, "structure": {"cell": {"a": 4.189, "b": 7.26, "c": 10.549}, "sites": [["Sr", "2a", 0, 0, 0], ["Au", "2d", 0.5, 0, 0.5], ["Au", "8l", 0, 0.199, 0.3599], ["Zn", "4j", 0.5, 0, 0.2562]], "relaxed_in": "r²SCAN", "starting_structure": "a calculated one from the Alexandria database"}, "ground_state": {"method": "r²SCAN", "program": "dft", "energy_above_hull_meV_per_atom": 74, "magnetic_order": "none"}, "notes_on_the_results": {"notes": ["The parameters are for atoms at rest. Velocities are for the γ ray of 77.3 keV. The splitting has the sign of eQVzz, for the ground level's tabulated quadrupole moment Q of +547 mb (Stone, IAEA, INDC(NDS)-0833, 2021). A site's number counts its element's sites in the structure's order.", "At Au1 the isomer shift comes out as +1.99 mm/s.", "At Au2 the isomer shift comes out as +2.87 mm/s.", "By Löwdin's projections in the DFT code, Au1's d orbitals hold 9.78 electrons, and dxy + dx²−y² − (dxz + dyz)/2 − dz² is −0.03, with z along the axis of Vzz; Au2's d orbitals hold 9.77 electrons, and dxy + dx²−y² − (dxz + dyz)/2 − dz² is +0.02, with z along the axis of Vzz. These counts move charge from anions to cations, so they compare only between sites with like neighbours, and to about 0.03 electron. A positive imbalance makes Vzz more positive, but uneven p orbitals, which aren't counted, often outweigh it.", "The isomer shift is against a source in Pt, from the density at the nucleus by a straight line that is fitted to the measured shifts of 12 sites. It misses those by nearly a fifth of their range, so the shift isn't given as a value."]}, "run_times": {"this_property": ["r²SCAN single point with electric field gradients (8 atoms, 2,400 k-points): 3.7 min on 4 vCPUs (Intel Xeon).", "r²SCAN single point with electric field gradients on a coarser k-mesh as a check (8 atoms, 1,215 k-points): 26 s on 4 vCPUs (Intel Xeon).", "r²SCAN single point (8 atoms, 540 k-points): 46 s on 4 vCPUs (Intel Xeon).", "Together these used 20 vCPU-minutes."]}}